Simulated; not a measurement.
{"formula": "CrMnPd14", "space_group": "P4/mmm", "property": "electric field gradients and quadrupole couplings", "method": {"name": "r²SCAN", "program": "our DFT code", "known_error": "In our tests on 74 crystals, none a known magnet or with a U, 83 quadrupole couplings lay typically 10% from the measured ones, but small ones can be far off, and in four salts with nearly degenerate d orbitals Fe's Mössbauer splittings were mostly 1.6 to 3 times too large."}, "notes": ["The gradients are for atoms at rest. Vzz is the tensor's principal value of largest size. A coupling is the size of eQVzz/h, for the isotope's tabulated quadrupole moment Q (Stone, IAEA, INDC(NDS)-0833, 2021). A site's number counts its element's sites in the structure's order.", "The gradients are those of the magnetic state, whose order, uneven filling of the orbitals or slight distortion can give a site a gradient or an asymmetry that the structure's symmetry forbids. Where it makes a site's atoms differ, the largest is given. An NQR line leaves out the hyperfine field of that order, which would split it.", "The remaining notes are on the crystal's structure and ground state.", "r²SCAN puts the magnetic metals Cr, Fe and Co too low in energy beside many of their compounds, so one that has been made can seem unstable, most of all where that element is among its competing phases.", "r²SCAN can give a metal moments that are too large, or that the real one lacks, and can choose the wrong order."], "caution": "Some of these results are doubtful; see the notes after them.", "values": {"sites": {"Cr": {"Vzz_1e21_V_per_m2": 0.7, "asymmetry": 0.0, "isotope": "53Cr", "quadrupole_coupling_size_MHz": 2.53, "highest_NQR_line_MHz": 1.26}, "Mn": {"Vzz_1e21_V_per_m2": -0.27, "asymmetry": 0.0, "Vzz_axis": "along c", "isotope": "55Mn", "quadrupole_coupling_size_MHz": 2.18, "highest_NQR_line_MHz": 0.655}, "Pd1": {"Vzz_1e21_V_per_m2": -3.04, "asymmetry": 0.0, "isotope": "105Pd", "quadrupole_coupling_size_MHz": 48.5, "highest_NQR_line_MHz": 14.6}, "Pd2": {"Vzz_1e21_V_per_m2": -3.09, "asymmetry": 0.0, "isotope": "105Pd", "quadrupole_coupling_size_MHz": 49.3, "highest_NQR_line_MHz": 14.8}, "Pd3": {"Vzz_1e21_V_per_m2": 0.83, "asymmetry": 0.03, "isotope": "105Pd", "quadrupole_coupling_size_MHz": 13.3, "highest_NQR_line_MHz": 3.98}, "Pd4": {"Vzz_1e21_V_per_m2": -2.3, "asymmetry": 0.75, "isotope": "105Pd", "quadrupole_coupling_size_MHz": 36.7, "highest_NQR_line_MHz": 10.1}, "Pd5": {"Vzz_1e21_V_per_m2": 1.32, "asymmetry": 0.18, "isotope": "105Pd", "quadrupole_coupling_size_MHz": 21.0, "highest_NQR_line_MHz": 6.27}}}, "structure": {"cell": {"a": 5.512, "c": 7.823}, "sites": [["Cr", "1a", 0, 0, 0], ["Mn", "1c", 0.5, 0.5, 0], ["Pd", "1b", 0, 0, 0.5], ["Pd", "1d", 0.5, 0.5, 0.5], ["Pd", "2e", 0, 0.5, 0.5], ["Pd", "2f", 0, 0.5, 0], ["Pd", "8r", 0.2495, 0.2495, 0.2453]], "relaxed_in": "r²SCAN", "starting_structure": "a calculated one from the Alexandria database"}, "ground_state": {"method": "r²SCAN", "program": "our DFT code", "energy_above_hull_meV_per_atom": 2, "magnetic_order": "ferrimagnetic"}, "notes_on_the_results": {"notes": ["By Löwdin's projections, Mn's d orbitals hold 5.42 electrons, and dxy + dx²−y² − (dxz + dyz)/2 − dz² is −0.01, with z along the axis of Vzz. These counts move charge from anions to cations, so they compare only between sites with like neighbours, and to about 0.03 electron. A positive imbalance makes Vzz more positive, but uneven p orbitals, which aren't counted, often outweigh it.", "The gradient at Pd1, Pd2, Pd3, Pd4 and Pd5 is what is left of large parts that cancel. In our repeats of gradients over 0.3 × 10²¹ V/m² that passed our other checks, our DFT code's and VASP's sizes differed by over a quarter at 3 of 36 sites of Pd and 12 of 55 of Pt.", "At Cr, Pd1, Pd2, Pd3, Pd4 and Pd5, a coarser mesh of k-points may change the gradient by up to a quarter, or by 0.04 × 10²¹ V/m² where it is small."]}, "run_times": {"this_property": ["Our DFT code, r²SCAN single point with electric field gradients, 2 runs (16 atoms, spin-polarised): 56 s (392 k-points) and 76 s (768 k-points) on 16 vCPUs.", "Our DFT code, r²SCAN single point (16 atoms, 864 k-points, spin-polarised): 98 s on 16 vCPUs (AMD EPYC).", "Together these used 61 vCPU-minutes."]}}